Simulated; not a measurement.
{"formula": "C7H9LiO9S", "space_group": "P-1", "property": "spin–orbit splittings at the band edges", "method": {"name": "r²SCAN with spin–orbit coupling", "program": "dft", "known_error": "In our tests on 11 semiconductors with no atom heavier than tellurium, r²SCAN's split-off energies were typically 5% under the measured ones (in Carrier and Wei, arXiv:cond-mat/0403409), while its gaps are usually too narrow, and its spin splittings have had only one test against measurement (Sakano et al., arXiv:1205.3005)."}, "notes": ["The bands, and so the gap, were made self-consistent with spin–orbit coupling, with no atom moved.", "The crystal has an inversion, which with time reversal keeps every level twofold, so no band's spins are split.", "Coordinates of k are in the reciprocal axes of the conventional cell.", "The remaining notes are on the crystal's structure and ground state.", "The gap in r²SCAN+rVV10 is typically 20 to 30% too narrow, by our tests."], "structure": {"cell": {"a": 6.556, "b": 7.146, "c": 11.551, "alpha": 83.52, "beta": 78.67, "gamma": 68.61}, "sites": [["Li", "2i", 0.2222, 0.0243, 0.4801], ["H", "2i", -0.0054, 0.0854, 0.3256], ["H", "2i", 0.0503, 0.6353, 0.8133], ["H", "2i", 0.1418, 0.7254, 0.6033], ["H", "2i", 0.0856, 0.5984, 0.3669], ["H", "2i", 0.1581, 0.3434, 0.9007], ["H", "2i", 0.2435, 0.781, 0.1306], ["H", "2i", 0.3169, 0.6133, 0.3601], ["H", "2i", 0.3591, 0.3094, 0.3429], ["H", "2i", 0.4717, 0.3896, 0.1495], ["C", "2i", 0.1192, 0.1247, 0.1018], ["C", "2i", 0.2389, 0.1842, 0.888], ["C", "2i", 0.2312, 0.0514, 0.9859], ["C", "2i", 0.3463, 0.114, 0.778], ["C", "2i", 0.3342, 0.8416, 0.9703], ["C", "2i", 0.4555, 0.9046, 0.7633], ["C", "2i", 0.4464, 0.7707, 0.8596], ["O", "2i", 0.0331, 0.3225, 0.1078], ["O", "2i", 0.056, 0.8675, 0.5931], ["O", "2i", 0.1045, 0.0094, 0.1894], ["O", "2i", 0.1962, 0.2412, 0.5812], ["O", "2i", 0.2416, 0.484, 0.6957], ["O", "2i", 0.241, 0.5376, 0.331], ["O", "2i", 0.328, 0.7066, 0.0591], ["O", "2i", 0.4355, 0.1568, 0.344], ["O", "2i", 0.4348, 0.7656, 0.4105], ["S", "2i", 0.3369, 0.2793, 0.6534]], "relaxed_in": "r²SCAN+rVV10", "starting_structure": "a measured one from the Crystallography Open Database"}, "values": {"r²SCAN_gap_without_the_coupling_eV": 3.24, "r²SCAN_gap_with_the_coupling_eV": 3.24, "valence_top_at": "Γ", "conduction_bottom_at": "zone-boundary point k = (0, 0, 0.5)", "valence_spin_splitting_meV": 0, "valence_spin_splitting_coefficient_α_eV_Å": 0, "conduction_spin_splitting_meV": 0, "conduction_spin_splitting_coefficient_α_eV_Å": 0}, "ground_state": {"method": "r²SCAN+rVV10", "program": "dft", "energy_above_hull_meV_per_atom": 110, "magnetic_order": "none"}, "notes_on_the_results": {"notes": ["Without the coupling, neither edge is a threefold level that lies clear of the other bands, so no split-off energy is given.", "The remaining notes are on the crystal's structure and ground state.", "Its volume ends 7% smaller than in the measured structure from which it began. The calculation leaves out thermal and zero-point expansion."]}, "run_times": {"this_property": ["r²SCAN single point, 2 runs (54 atoms): 8 s (24 k-points) and 20 s (90 k-points) on 16 vCPUs (AMD EPYC).", "r²SCAN single point with band energies, 2 runs (54 atoms, 24 k-points): 10 s (bands at 16 k-points) and 23 s (bands at 87 k-points) on 16 vCPUs (AMD EPYC).", "r²SCAN+SOC single point with band energies (54 atoms, 24 k-points, with a search for the band edges over many further k-points): 26 s on 16 vCPUs (AMD EPYC).", "Together these used 23 vCPU-minutes."]}}